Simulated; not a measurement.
{"formula": "NbNi2Ir", "space_group": "P4/mmm", "property": "optical response and colour of a metal", "method": {"name": "r²SCAN", "program": "dft", "known_error": "In our tests on 21 metals, its reflectance near 633 nm missed the measured one by 4 percentage points in the median, but by 19 to 28 in copper, TiN and AuAl₂, and in an earlier test by 38 in VN."}, "notes": ["The spectrum is that of independent particles, without local fields or spin–orbit coupling. The free electrons' damping isn't calculated, but taken as 0.1 eV. The transitions between bands are smeared by 0.1 eV, and their lifetimes, which would smooth peaks and dips, are left out.", "A reflectance is a flat surface's at normal incidence, and the colour is that of its mirror reflection in daylight. They and ε are means over polarisations. The film is free-standing and has that mean ε, and the sunlight is AM1.5G. The sphere is far smaller than the wavelength, and a value for a range is a mean over photon energy. The dip is the lowest clear local minimum from 390 to 750 nm, and its place is only rough.", "The lowest plasmon is taken as the first energy at which ε₁ rises through zero with an ε₂ under 2, or under 5 if that zero is sharp. The strongest peak of energy loss can lie far higher. Over 8 eV ε₁ often grazes zero, so the plasmon can be many eV wide, and another zero could have counted. Its energy hasn't been tested against measurement."], "caution": "The crystal's structure or ground state is in some doubt; see the notes after the results.", "values": {"unscreened_plasma_energy_of_free_electrons_eV": 3.06, "polarisation_of_plasmon_and_onset": "none, as they are those of the mean ε", "lowest_plasmon_eV": 15.71, "interband_onset_eV": null, "reflectance_percent": {"450 nm": 62, "550 nm": 68, "633 nm": 66, "650 nm": 66}, "permittivity_at_633_nm": {"ε1": 7.8, "ε2": 55}, "dip_in_reflectance": {"wavelength_nm": 480, "reflectance_percent": 60}, "interband_ε2": {"0.5 eV": 27, "0.75 eV": 40, "1 eV": 34, "1.25 eV": 45, "1.5 eV": 45, "2 eV": 54, "3 eV": 33, "5 eV": 8.1}, "colour_CIELAB": {"L*": 85, "a*": -1, "b*": 4, "C*": 4}, "sunlight_absorbed_by_an_opaque_piece_percent": 37, "daylight_through_a_10_nm_film_percent": 8, "width_of_hyperbolic_range_eV": 0.0, "absorption_of_a_small_sphere_in_water_um2_per_um3": {"400 to 700 nm": 7.1, "700 to 1350 nm": 1.9}, "mean_interband_ε2_from_800_to_2500_nm": 39}, "structure": {"cell": {"a": 3.721, "c": 3.78}, "sites": [["Nb", "1a", 0, 0, 0], ["Ni", "2e", 0, 0.5, 0.5], ["Ir", "1c", 0.5, 0.5, 0]], "relaxed_in": "r²SCAN", "starting_structure": "a calculated one from the Alexandria database"}, "ground_state": {"method": "r²SCAN", "program": "dft", "energy_above_hull_meV_per_atom": 39, "magnetic_order": "none"}, "notes_on_the_results": {"notes": ["The free electrons' plasma energy is 3.06 eV (3.1 across c and 3.0 along c). The mean ε₁ first rises through zero at 0.40 eV, but with an ε₂ of 45 that is too damped to count as a plasmon. The lowest zero that is sharp, or has little loss, is the plasmon at 15.71 eV.", "Up to 8 eV, the mean ε₂ of the transitions between bands has a local peak of 57 at 1.8 eV. It is already over 1 at 0.3 eV, the lowest energy that is looked at, so no onset is given. A clear window, in which it stays under 1 just above the plasmon, is looked for only where the plasmon lies under 5 eV.", "At 633 nm, depending on the polarisation, it reflects 69% across c and 61% along c, a contrast of 8 points.", "The absorption of a small sphere of it in water has no strong, clear peak between 0.5 and 5 eV, but rises to 53 μm² per μm³ by 5 eV. The sphere's plasmon needs ε₁ near −3.5 and a small ε₂.", "From 2.07 eV to 3.09 eV, ε₁ is negative for one polarisation and positive for another. But to count as hyperbolic it has to be larger in size than ε₂ in both, and no such range is 0.05 eV wide. Within that stretch it comes nearest at 2.16 eV, where ε is −9.2 + 55i across c and 5.9 + 38i along c.", "The remaining notes are on the crystal's structure and ground state.", "The crystal lies 39 meV per atom above another structure of this formula, one from OQMD in space group Cmcm."]}, "run_times": {"this_property": ["r²SCAN single point with independent-particle optics (4 atoms, 1,024 k-points, 72 bands, k·p interpolation between the k-points): 29 s on 4 vCPUs (AMD EPYC)."]}}